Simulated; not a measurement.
{"formula": "BaFeIrAs2", "space_group": "I-4m2", "property": "magnetocrystalline anisotropy and orbital moments", "method": {"name": "r²SCAN with spin–orbit coupling, in the projected form, by second variation, summed by tetrahedra", "program": "dft", "known_error": "On 20 ferromagnetic metals in our tests, given their measured structures and orders, it had the measured easy direction for 16 and the anisotropy constant within a factor of two for 10, but another order can reverse its sign. r²SCAN has no unique form for spins that can tilt. On 60 random magnets with small cells, in the DFT code but with smearing, older PAW data and coarser k-meshes, the spin–orbit part in its multicollinear form, which we trust less, differed from the projected form's by a median of 21%, and had the other sign for 6. In the projected form, second variation came within 10% of self-consistent runs for 56 of the 58 of those that had both."}, "notes": ["In the calculated order, spins are opposed in all of the Fe–Fe pairs at 4.05 Å and in none at 5.72 Å. The real crystal's pattern can be another.", "With so heavy an element, second variation can be a third off a self-consistent result.", "The anisotropy is for 0 K, and includes the dipolar energy. We haven't tested the orbital moments against measurements.", "The remaining notes are on the crystal's structure and ground state.", "r²SCAN puts the magnetic metals Cr, Fe and Co too low in energy beside many of their compounds, so one that has been made can seem unstable, most of all where that element is among its competing phases.", "r²SCAN can give a metal moments that are too large, or that the real one lacks, and can choose the wrong order."], "structure": {"cell": {"a": 4.046, "c": 13.026}, "sites": [["Ba", "2a", 0, 0, 0], ["Fe", "2c", 0, 0.5, 0.25], ["Ir", "2d", 0, 0.5, 0.75], ["As", "4e", 0, 0, 0.3557]], "relaxed_in": "r²SCAN", "starting_structure": "a calculated one, made by putting other elements into a structure from the Materials Project or the Crystallography Open Database and relaxing it with the learned potential PET-OMat"}, "values": {"anisotropy_constant_MJ_per_m3": 13.4, "anisotropy_energy_meV_per_magnetic_atom": 8.9, "easy_axis": "c", "hard_axis": "[1 −1 0]", "direction_is_clear_of_the_k_point_error": true, "orbital_moments_μB": {"spins along c": {"Fe": -0.008}, "spins along [110]": {"Fe": 0.096}}}, "ground_state": {"method": "r²SCAN", "program": "dft", "energy_above_hull_meV_per_atom": 62, "magnetic_order": "antiferromagnetic"}, "notes_on_the_results": {"notes": ["Spin–orbit coupling is added to the collinear state by second variation. In r²SCAN the spin moments within atomic spheres are Fe ±2.88 μB.", "The easiest direction is c. Spins along [110] cost 8.91 meV per magnetic atom more, and along [1 −1 0], the hardest, 10.73. The barrier between the first two is K = 13.38 MJ/m³, to within about 0.04 from the k-points and how they are summed. The order has less symmetry than the crystal, and this is for the domain whose spins are reversed by the shortest step along [1 −1 1] and kept by that along [111].", "In meV per magnetic atom, the energy along [110] less that along c is made of +8.90 from spin–orbit coupling in second variation with smearing, +0.00 from removing the smearing and +0.01 from the dipolar fields between the atoms (without a sample's shape). Half the change in each element's spin–orbit energy is Ba +0.12, Fe −0.35, Ir +9.66, As −0.95. That splits what two elements cause together equally between them, and would add up to the first part if second order were exact.", "Orbital moments are means over a site's atoms, projected on orthogonalised (Löwdin) atomic orbitals, in second variation, and positive where parallel to the atom's spin.", "The dipolar part is summed over the spin density of the run without spin–orbit coupling. It leaves out each atom's field on itself, taking an atom to be all the points that lie nearest to it.", "In its projected form, r²SCAN sees the spin density only along the direction that is being tested, so a tilt of the spins away from that direction has no exchange field.", "The finest k-mesh has 2,048 points. The directions' energies are summed on it by tetrahedra, which have no smearing but converge more slowly with the k-mesh. The density, the spin and orbital moments and the elements' shares have a Gaussian smearing of 0.1 eV. The PAW data and the cutoff, of 627 eV, are the defaults of the DFT code."]}, "run_times": {"this_property": ["r²SCAN single point (10 atoms, 256 k-points, spin-polarised): 36 s on 8 vCPUs (Intel Xeon).", "NumPy and SciPy, dipolar sum over the spin density: 4 s on 8 vCPUs (Intel Xeon).", "r²SCAN single point with force-theorem magnetic anisotropy, continued from the converged state, 2 runs (10 atoms, 256 k-points, spin-polarised): 2.1 min and 8.1 min (2,048-point k-mesh for the non-self-consistent bands) on 8 vCPUs (Intel Xeon).", "Together these used 87 vCPU-minutes."]}}